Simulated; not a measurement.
{"formula": "Ta2MnRu3", "space_group": "P4/mmm", "property": "orbital make-up of the electronic states", "method": {"name": "r²SCAN, with Löwdin's projections of the states", "program": "our DFT code", "known_error": "In our tests on 61 crystals, our DFT code and VASP agreed within 0.05 eV on a centre and 1 point on a share nine times in ten, but another choice of orbitals often changes a share by 10 to 60% of itself, and typically moves a centre by 0.1 eV, or by 0.3 for an early metal's d and 0.7 for a metal's p."}, "notes": ["Our DFT code projects the states on free atoms' orbitals, made orthogonal by Löwdin's method, and our own script averages over energy, so counts and shares are approximate.", "A shell's centre is the mean energy of the middle 80% of its filled states, over all its element's atoms, and its marks are the means around their 10% and 90% points. Its count includes its share of the bonds, so a formally empty shell has one too.", "Energies are from the Fermi level, and states are counted down to −12 eV, or −17 for Ta 5d. A shell may have gaps between its marks, so its centre is a mean and needn't be a level. Weight in a distant band can pull a mark far out, and the centre too.", "Densities of states are of both spins, and are converged to about 5%, except beside narrow peaks and in dips. Those at the Fermi level are averaged over about 0.1 eV, so beside a steep edge they take in its tail.", "The rest of the states lies in shells that aren't named, such as most elements' outer s, or in no orbital, as between the atoms. Most metals' empty p shells aren't projected on, so their neighbours' counts and shares take in part of that weight.", "These states are calculated without spin–orbit coupling, which would split Ta 5d.", "The remaining notes are on the crystal's structure and ground state.", "r²SCAN can give a metal moments that are too large, or that the real one lacks, and can choose the wrong order."], "caution": "The crystal's structure or ground state is in some doubt; see the notes after the results.", "structure": {"cell": {"a": 3.154, "c": 9.21}, "sites": [["Ta", "2g", 0, 0, 0.3221], ["Mn", "1a", 0, 0, 0], ["Ru", "1d", 0.5, 0.5, 0.5], ["Ru", "2h", 0.5, 0.5, 0.1695]], "relaxed_in": "r²SCAN", "starting_structure": "a calculated one from the Alexandria database"}, "values": {"filled_shells": {"Ta 5d": {"electrons_per_atom": 3.7, "centre_eV": -3.68, "lower_mark_eV": -5.5, "upper_mark_eV": -1.4}, "Mn 3d": {"electrons_per_atom": 5.5, "centre_eV": -2.83, "lower_mark_eV": -4.6, "upper_mark_eV": -1.1}, "Ru 4d": {"electrons_per_atom": 7.4, "centre_eV": -3.2, "lower_mark_eV": -5.2, "upper_mark_eV": -1.3}}, "states_at_the_fermi_level_per_eV_per_atom": 0.31, "mean_states_per_eV_per_atom_in_ranges_from_the_fermi_level": {"−1.5 to 0 eV": 0.62, "−0.3 to 0 eV": 0.26, "0 to 0.3 eV": 0.43, "0 to 1.5 eV": 0.93}, "shares_at_the_fermi_level_percent": {"Ru 4d": 50, "Ta 5d": 29, "Mn 3d": 8, "the rest": 13}, "states_at_the_fermi_level_per_eV_per_atom_of_its_element": {"Ta 5d": 0.27, "Mn 3d": 0.15, "Ru 4d": 0.3}}, "ground_state": {"method": "r²SCAN", "program": "our DFT code", "energy_above_hull_meV_per_atom": 0, "magnetic_order": "antiferromagnetic", "kind_of_order_is_decided_in_this_method": false}, "notes_on_the_results": {"notes": ["Within 1.5 eV of the Fermi level the density of states, per eV and atom and averaged over about 0.1 eV, is highest (1.35) at the upper end of that range. Within 1.5 eV of the Fermi level it is lowest (0.24) at −0.20 eV.", "The remaining notes are on the crystal's structure and ground state.", "The magnetic order is undecided, since the lowest states are too close to rank with confidence."]}, "run_times": {"this_property": ["Our DFT code, r²SCAN single point with density of states (12 atoms, 363 k-points, 1,764-point k-mesh for the density of states, spin-polarised): 48 s on 16 vCPUs (AMD EPYC)."]}}